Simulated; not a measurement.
{"formula": "RbLiNpBr6", "space_group": "P-31c", "property": "magnetic ground state among collinear orders", "method": {"name": "r²SCAN+U (U = 1 eV on Np)", "program": "dft", "known_error": "Our tests don't give its error for the magnetic order of a compound of Np or Pu, and it can choose the wrong order, or give one to a crystal that really has none."}, "notes": ["The moments are spins alone, and a site's is that within a sphere whose radius is about 0.4 of its atom's shortest bond.", "The values with spin–orbit coupling rest on a further run, with no atom moved and the spins started along c. All the others leave it out. A small change in an actinide's spin doesn't show that the coupling matters little.", "The moments on neptunium are the spins alone, without the orbital moment, which opposes the spin and is usually as large or larger. The real moments on neptunium, and their order, may be quite different, or they may vanish.", "This is the lowest state found from seven collinear starts.", "With spin–orbit coupling a gap in r²SCAN+U is usually too narrow, so it needn't be nearer the real one than the gap without."], "caution": "Some of these results are doubtful; see the notes after them.", "values": {"magnetic_order": "ferromagnetic", "kind_of_order_is_decided_in_this_method": false, "net_moment_μB_per_formula_unit": 3.0, "magnetisation_T": 0.1, "site_moments_μB": {"Np": 2.99}, "with_spin_orbit": {"sizes_of_spin_moments_μB": {"Np": 2.84}, "net_spin_moment_μB_per_formula_unit": 2.88}, "without_it_on_the_same_k_points": {"sizes_of_spin_moments_μB": {"Np": 2.99}, "net_spin_moment_μB_per_formula_unit": 3.0}}, "structure": {"cell": {"a": 7.128, "c": 15.408}, "sites": [["Rb", "2b", 0, 0, 0], ["Li", "2c", "1/3", "2/3", 0.25], ["Np", "2d", "2/3", "1/3", 0.25], ["Br", "12i", -0.0007, 0.3638, 0.647]], "relaxed_in": "r²SCAN+U (U = 1 eV on Np)", "starting_structure": "a calculated one from the Alexandria database"}, "ground_state": {"method": "r²SCAN+U", "program": "dft", "energy_above_hull_meV_per_atom": 16}, "notes_on_the_results": {"notes": ["The magnetic order is undecided, since the lowest states are too close to rank with confidence. One of them has opposed spins and no net moment, and the values are for another. The spins lie 7.1 Å or more apart and hardly couple, so they would be paramagnetic at all but the lowest temperatures.", "The electrons with a U may settle in several states, and this is the lowest that a search found in this cell."]}}